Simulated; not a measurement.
{"formula": "K3Np3HfS8", "space_group": "R-3m", "property": "refractive index and optical absorption", "method": {"name": "r²SCAN+rVV10 by independent particles, moved to HSE06's gap, without excitons, local fields, phonons or spin–orbit coupling", "program": "dft", "known_error": "In our test on PbTe, whose gap spin–orbit coupling nearly closes, this method falsely made it a solar cell of 28% efficiency."}, "notes": ["Spin–orbit coupling, which is left out, splits a partly filled f shell, and may change the gap and this spectrum markedly.", "The onsets share the error of HSE06's gap. We have no test on such magnets, and in our tests on four magnetic dioxides of actinides HSE06 missed the measured gap by 0.3 eV on average.", "The remaining notes are on the crystal's structure and ground state.", "A partly filled 5f shell has several states in r²SCAN, and a calculation can end in one that is up to 0.1 eV per atom above the lowest, with another gap and another ranking of the magnetic orders.", "The ground state's moments on neptunium are the spins alone, without the orbital moments that spin–orbit coupling brings. The real moments on neptunium, and their order, may be quite different, or they may vanish.", "r²SCAN puts the filled 5f levels of neptunium too high and the empty ones too low, so the real gap may be much wider than r²SCAN's.", "With spin–orbit coupling a gap in r²SCAN+rVV10 is usually too narrow, so it needn't be nearer the real one than the gap without.", "r²SCAN+rVV10 can choose the wrong magnetic order, or give one to a crystal that really has none."], "caution": "Some of these results are doubtful; see the notes after them.", "structure": {"cell": {"a": 8.072, "c": 22.042}, "sites": [["K", "9d", 0.5, 0, 0.5], ["Np", "9e", 0.5, 0, 0], ["Hf", "3a", 0, 0, 0], ["S", "6c", 0, 0, 0.2641], ["S", "18h", 0.1539, 0.8461, 0.065]], "relaxed_in": "r²SCAN+rVV10", "starting_structure": "a calculated one from the Alexandria database"}, "values": {"refractive_index_at_long_wavelengths": 2.52, "electronic_permittivity": 6.33, "refractive_index_at_589_nm": 2.84, "refractive_index_at_589_nm_by_polarisation": {"across c": 3.16, "along c": 2.23}, "birefringence_at_long_wavelengths": 0.58, "birefringence_at_589_nm": 0.925, "abbe_number": null, "onset_of_direct_absorption_at_1_per_μm_eV": 1.12, "onset_above_band_gap_eV": 0.09, "onset_of_direct_absorption_at_10_per_μm_eV": 1.79, "direct_absorption_at_589_nm_per_μm": 23, "efficiency_of_an_ideal_solar_cell_0.5_μm_thick_by_direct_absorption_percent": 28.3}, "ground_state": {"method": "r²SCAN+rVV10", "program": "dft", "energy_above_hull_meV_per_atom": 9, "magnetic_order": "ferromagnetic", "kind_of_order_is_decided_in_this_method": false}, "notes_on_the_results": {"notes": ["Spin–orbit coupling takes much of r²SCAN+rVV10's gap, so this spectrum, which lacks it, may be far from the real one.", "Every transition is moved up by 0.76 eV, which makes the least direct gap 1.03 eV, as in HSE06. That is also its band gap.", "The transition across r²SCAN+rVV10's least direct gap, at Γ, is weak: its Kane energy 2|p|²/m is 0.17 eV, as a mean over polarisations (0.26 across c and 0.00 along c). That is summed over the 2 transitions within about 0.03 eV of the lowest. The first transition at that point whose mean Kane energy is 1 eV or more lies 1.28 eV higher.", "Some polarisation reaches 1 per μm at 1.06 eV, and at 2.11 eV all of them do, a spread of 1.05 eV. By axis, it is first reached at 1.06 eV across c and 2.11 eV along c.", "Up to 8 eV, the mean ε₂, smoothed by 0.1 eV, has peaks of 5.3 at 2.2 eV, 4.6 at 4.4 eV, 5.2 at 5.2 eV and 4.3 at 6.7 eV.", "Light of 589 nm lies above the direct gap, so the index there is the real part of a complex one, which we haven't tested and which can change fast with the wavelength. The mean index doesn't rise from 656 nm to 486, where it is 2.81 and 2.07, so it has no Abbe number.", "Sunlight (AM1.5G) offers 46.7 mA/cm² above the band gap of 1.03 eV, of which a film 500 nm thick on a mirror, with no reflection at its front, absorbs 41.8. With only the radiative loss of a perfect absorber with that gap, a film's efficiency would be 28.3%. That is as uncertain as the absorption near the edge.", "The shift exceeds the gap that it corrects, so the strength of the absorption near the edge is uncertain. Where that absorption is strong, the index is uncertain too, even at long wavelengths. In a magnet one shift for all transitions is crude, and those within an ion's own shell, which colour many such crystals, are missing. With Np, spin–orbit coupling could lower the edge by anything from almost nothing to about 1.2 eV, and no value from this spectrum is corrected for that. If p, d or f levels of Np form a band edge, spin–orbit coupling mixes them, which can brighten a weak or forbidden transition, though not one that parity forbids, and can shrink the spread between polarisations. r²SCAN+rVV10 misplaces the f levels of Np, so the transitions from or to them are unreliable.", "The remaining notes are on the crystal's structure and ground state.", "The magnetic order is undecided, since the lowest states are too close to rank with confidence."]}, "run_times": {"this_property": ["HSE06 single point with band energies, 2 runs (15 atoms, 16 k-points, bands at 2 k-points, spin-polarised): 6.5 to 12 min each on 16 vCPUs (Intel Xeon).", "PBEsol+U single point, with its SCF unconverged (15 atoms, 2×2×2 k-mesh, spin-polarised): 96 s on 4 vCPUs (Intel Xeon).", "PBEsol+U single point, 2 runs (15 atoms, 2×2×2 k-mesh, spin-polarised): 26 s to 4.7 min each on 4 vCPUs (Intel Xeon).", "PBEsol+U search for the lowest filling of the orbitals (15 atoms, 2×2×2 k-mesh, spin-polarised, light settings): 2.9 min on 4 vCPUs (Intel Xeon).", "r²SCAN+rVV10 single point with independent-particle optics, 2 runs (15 atoms, 128 k-points, spin-polarised): 5.8 min (1 k-point for the optics, 61 empty bands) and 15 min (115 empty bands, k·p interpolation between the k-points) on 16 vCPUs (Intel Xeon).", "Together these used 11 vCPU-hours."]}}